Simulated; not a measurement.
{"formula": "LaSbS3", "space_group": "P2_1/c", "property": "refractive index and optical absorption", "method": {"name": "r²SCAN+rVV10 by independent particles, moved to HSE06's gap, without excitons, local fields, phonons or spin–orbit coupling", "program": "dft", "known_error": "In our tests on 54 crystals with direct gaps over 1.2 eV, it missed the refractive index measured below the gap by 3% on average, while Abbe numbers were about a quarter too high, and absorption near the edge was often only half the measured."}, "notes": ["Local fields would lower the index and the absorption most for light polarised perpendicular to its layers. In our tests on four layered semiconductors, that index less the one within the layers was 0.2 to 0.6 too high, so a large birefringence may be half the real one, and a small one many times too small or of the wrong sign. If p, d or f levels of Sb form a band edge, spin–orbit coupling mixes them, which can brighten a weak or forbidden transition, though not one that parity forbids, and can shrink the spread between polarisations. r²SCAN+rVV10 misplaces the f levels of La, so the transitions from or to them are unreliable.", "The onsets share the error of HSE06's gap. In our tests on 150 semiconductors to which it gave 1 to 4 eV, HSE06 missed the measured gap by 0.3 eV on average, and was up to about 1 eV too narrow in ionic ones.", "Coordinates of k are in the reciprocal axes of the conventional cell.", "The remaining notes are on the crystal's structure and ground state.", "The gap in r²SCAN+rVV10 is typically 20 to 30% too narrow, by our tests."], "caution": "The crystal's structure or ground state is in some doubt; see the notes after the results.", "values": {"refractive_index_at_long_wavelengths": 2.68, "electronic_permittivity": 7.16, "refractive_index_at_589_nm": 2.91, "refractive_index_at_589_nm_by_polarisation": {"nearly perpendicular to the ab plane": 2.86, "at 4° from a": 2.91, "along b": 2.95}, "birefringence_at_long_wavelengths": 0.076, "birefringence_at_589_nm": 0.092, "abbe_number": null, "onset_of_direct_absorption_at_1_per_μm_eV": 2.77, "onset_above_band_gap_eV": 0.51, "onset_of_direct_absorption_at_10_per_μm_eV": 3.22, "direct_absorption_at_589_nm_per_μm": 0, "efficiency_of_an_ideal_solar_cell_0.5_μm_thick_by_direct_absorption_percent": 6.8}, "structure": {"cell": {"a": 7.323, "b": 7.529, "c": 10.049, "beta": 111.98}, "sites": [["La", "4e", 0.0399, 0.2451, 0.1615], ["Sb", "4e", 0.4113, 0.6477, 0.6923], ["S", "4e", 0.1548, 0.6217, 0.1378], ["S", "4e", 0.2388, 0.052, 0.9913], ["S", "4e", 0.285, 0.5125, 0.858]], "relaxed_in": "r²SCAN+rVV10", "starting_structure": "a calculated one from the Alexandria database"}, "ground_state": {"method": "r²SCAN+rVV10", "program": "dft", "energy_above_hull_meV_per_atom": 36, "magnetic_order": "none"}, "notes_on_the_results": {"notes": ["Every transition is moved up by 0.53 eV, which makes the least direct gap 2.51 eV, as in HSE06. The band gap in HSE06 is 2.26 eV, and without phonons nothing is absorbed between the two.", "The transition across r²SCAN+rVV10's least direct gap, at a point near k = (0.47, 0, −0.09), is weak: its Kane energy 2|p|²/m is 0.02 eV, as a mean over polarisations. The first transition at that point whose mean Kane energy is 1 eV or more lies 0.64 eV higher.", "Some polarisation reaches 1 per μm at 2.76 eV, and at 2.91 eV all of them do, a spread of 0.16 eV. The first polarisation lies along b and the last at 12° from c, 90° apart.", "Up to 10 eV, the mean ε₂, smoothed, has a peak of 10 at 4.6 eV.", "The mean index rises by 0.2340 from 656 to 486 nm, for an Abbe number of 8.1, which doesn't count, since the crystal absorbs at or near those wavelengths.", "Sunlight (AM1.5G) offers 9.6 mA/cm² above the band gap of 2.26 eV, of which a film 500 nm thick on a mirror, with no reflection at its front, absorbs 3.8 by direct transitions. With only the radiative loss of a perfect absorber with that gap, a film's efficiency would be 6.8%.", "The remaining notes are on the crystal's structure and ground state.", "The crystal's relaxation moved far from the starting structure."]}, "run_times": {"this_property": ["HSE06 single point with band energies (20 atoms, 24 k-points, bands at 6 k-points): 40 s on 32 vCPUs (AMD EPYC).", "r²SCAN+rVV10 single point with independent-particle optics, 2 runs (20 atoms, 36 k-points): 26 s (1 k-point for the optics, 84 empty bands) and 5.7 min (141 empty bands) on 16 vCPUs (AMD EPYC).", "Together these used 2.0 vCPU-hours."]}}